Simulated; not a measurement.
{"formula": "NaNO3", "space_group": "R-3c", "property": "surface energy and band edges", "of": {"face": "(1 0 -1 1)", "termination": "half a plane of NaO2, with NO at 1.06 Å beneath it as cut"}, "method": {"name": "r²SCAN on a slab, with HSE06 for the band edges that are marked so", "program": "dft", "known_error": "In our tests on ten faces, ionisation energies were on average 0.4 eV off in HSE06 and 0.8 in r²SCAN, and up to 1.1 and 1.7 too low (MgO), and seven faces' affinities 0.3 and 0.4 eV off on average, and up to 0.9 and 1.2; the surface energy is untested."}, "notes": ["The band edges are the crystal's own, and leave out the face's states in the gap.", "The cut leaves half of one plane on each side, and a face that ends in a whole plane can have very different values.", "The cut breaks 10.5 Na–O (2.38 Å) and 3.5 N–O (1.25 Å) bonds per nm², for the two new faces together.", "The slab is bare and stoichiometric. A learned potential (PET-OMat) chose its cut and starting positions, from which r²SCAN relaxed it, with its middle held. A reconstruction may have been missed.", "The remaining notes are on the crystal's structure and ground state.", "The gap in r²SCAN is typically 20 to 30% too narrow, by our tests."], "caution": "Some of these results are doubtful; see the notes after them.", "structure": {"cell": {"a": 5.075, "c": 16.39}, "sites": [["Na", "6b", 0, 0, 0], ["N", "6a", 0, 0, 0.25], ["O", "18e", 0.2466, 0, 0.25]], "relaxed_in": "r²SCAN", "starting_structure": "a measured one from the Crystallography Open Database", "slab": {"atoms": 100, "thickness_A": 21.2, "surface_cell": {"a": 5.07, "b": 11.31, "gamma": 90.0}}}, "values": {"surface_energy_J_per_m2": 0.3, "ionisation_energy_eV": 6.63, "electron_affinity_eV": 2.99, "ionisation_energy_hse06_eV": 7.67, "electron_affinity_hse06_eV": 2.52, "gap_at_face_eV": 3.42, "filled_surface_states_above_valence_top_eV": 0.23, "tensile_surface_stress_averaged_over_directions_N_per_m": 0.0, "outer_atoms_move_out_from_slab_middle_A": {"O": {"least": -0.39, "greatest": -0.11}, "Na": -0.16}}, "ground_state": {"method": "r²SCAN", "program": "dft", "energy_above_hull_meV_per_atom": 0, "magnetic_order": "none"}, "notes_on_the_results": {"notes": ["Relaxing forms new N–O bonds of 1.26 Å in place of severed ones.", "It moves O atoms by up to 1.3 Å, so the values are of a face that has rearranged, and may no longer end as it was cut."]}, "run_times": {"this_property": ["The learned potential PET-OMat, first guess at the structure, which DFT may not use (10 atoms): 11 s on 4 vCPUs (Intel Xeon).", "The learned potential PET-OMat, screening and relaxations of candidate slabs, 3 runs (at most 128 atoms): from 84 s (1 face) to 6.6 min (13 faces) on 16 vCPUs (Intel Xeon), summing to 9.6 min.", "r²SCAN relaxation in a fixed cell, 6 runs (8 k-points, cell with vacuum): from 15 s (40 atoms, 5 steps) to 54 s (100 atoms, 7 steps) on 16 vCPUs (AMD EPYC), summing to 3.3 min.", "r²SCAN single point, 8 runs (cell with vacuum): from 9 s (60 atoms, 6 k-points) to 34 s (100 atoms, 8 k-points) on 16 vCPUs (AMD EPYC), summing to 2.5 min.", "r²SCAN single point, 4 runs: from 7 s (10 atoms, 108 k-points) to 16 s (40 atoms, 6 k-points, cell with vacuum) on 4 vCPUs, summing to 46 s.", "r²SCAN single point with band energies, 3 runs (cell with vacuum): from 36 s (60 atoms, 12 k-points, bands at 22 k-points) to 67 s (100 atoms, 8 k-points, bands at 22 k-points) on 16 vCPUs (AMD EPYC), summing to 2.8 min.", "r²SCAN single point with band energies, 2 runs (10 atoms, bands at 1 k-point): 5 s (50 k-points) and 7 s (4×4×4 k-mesh) on 4 vCPUs (AMD EPYC).", "HSE06 single point with band energies (10 atoms, 50 k-points, bands at 1 k-point): 9 s on 16 vCPUs (AMD EPYC).", "HSE06 single point, 3 runs (6 k-points, cell with vacuum): from 34 s (40 atoms) to 63 s (60 atoms) on 16 vCPUs (AMD EPYC), summing to 2.5 min.", "Together these used 5.6 vCPU-hours.", "These runs were for 3 cuts of its faces together."]}}